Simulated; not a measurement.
{"formula": "Tl3TeCl7", "space_group": "Cm", "property": "band gap", "method": {"name": "HSE06, without phonons or spin–orbit coupling, but for the values that name the coupling", "program": "dft", "known_error": "In our tests on 150 semiconductors to which it gave 1 to 4 eV, HSE06 missed the measured gap by 0.3 eV on average, and was up to about 1 eV too narrow in ionic ones."}, "notes": ["The change that spin–orbit coupling makes to the gap is from HSE06 made self-consistent with it.", "In our tests on five halides of Tl or Pb, HSE06's gap with the coupling was 0.4 to 1.0 eV narrower than the measured one."], "caution": "The crystal's structure or ground state is in some doubt; see the notes after the results.", "values": {"band_gap_eV": 2.97, "gap_type": "direct", "valence_top_at": "Γ", "conduction_bottom_at": "Γ", "least_direct_gap_eV": 2.97, "band_gap_with_spin_orbit_eV": 2.84, "gap_type_with_spin_orbit": "indirect, but nearly direct", "least_direct_gap_with_spin_orbit_eV": 2.85}, "structure": {"cell": {"a": 11.014, "b": 9.215, "c": 8.386, "beta": 123.94}, "sites": [["Tl", "2a", 0, 0, 0], ["Tl", "4b", 0.0078, 0.2908, 0.5497], ["Te", "2a", 0.5037, 0, 0.0417], ["Cl", "2a", 0.326, 0, 0.1433], ["Cl", "2a", 0.6898, 0, 0.949], ["Cl", "2a", 0.9891, 0, 0.6416], ["Cl", "4b", 0.1475, 0.297, 0.2825], ["Cl", "4b", 0.3512, 0.1929, 0.7832]], "relaxed_in": "r²SCAN+rVV10", "starting_structure": "a calculated one from the Alexandria database"}, "ground_state": {"method": "r²SCAN+rVV10", "program": "dft", "energy_above_hull_meV_per_atom": 65, "band_gap_eV": 2.48, "band_gap_with_spin_orbit_eV": 2.37, "magnetic_order": "none"}, "notes_on_the_results": {"notes": ["The remaining notes are on the crystal's structure and ground state.", "The crystal's relaxation moved far from the starting structure."]}, "run_times": {"this_property": ["HSE06 single point with band energies (11 atoms, 36 k-points, bands at 6 k-points): 48 s on 16 vCPUs (Intel Xeon).", "HSE06 single point (11 atoms, 12 k-points): 11 s on 16 vCPUs (Intel Xeon).", "HSE06+SOC single point (11 atoms, 12 k-points): 78 s on 16 vCPUs (Intel Xeon).", "Together these used 37 vCPU-minutes."]}}